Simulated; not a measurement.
{"formula": "BiCr3(BO3)4", "space_group": "R32", "property": "shifts of the vibrations at Γ with pressure", "method": {"name": "harmonic modes at Γ, from force constants by displacements in r²SCAN+U, in cells with 2% less and more volume, with the shape and atoms relaxed, in the same magnetic order", "program": "The DFT code, with our own scripts for the modes and their slopes", "known_error": "We haven't tested a magnet's slopes against measurement, but in 14 insulators without moments, half of 62 measured slopes, all under 10 cm⁻¹ per GPa, were met within 0.4."}, "notes": ["A Grüneisen parameter is −d ln ν/d ln V, and a slope is that times the frequency over the bulk modulus, both at zero pressure and 0 K.", "In our tests, two codes' Grüneisen parameters differed by up to 0.15 for lines above 170 cm⁻¹, and mostly by up to 0.4 for those from 90 to 150, and none under 90 was compared. For a line near 90 cm⁻¹ that pressure softens fast, they were −5.9 and −4.4.", "Polar modes are taken at their transverse frequencies.", "The vibrations are calculated without spin–orbit coupling, which can shift them with such heavy atoms.", "The remaining notes are on the crystal's structure and ground state.", "In our tests on oxides, the gap in r²SCAN with a U missed measured ones by 0.5 eV on average, and was about as often too wide as too narrow.", "With spin–orbit coupling a gap in r²SCAN+U is usually too narrow, so it needn't be nearer the real one than the gap without.", "r²SCAN+U can choose the wrong magnetic order, or give one to a crystal that really has none."], "values": {"highest_mode_slope_cm-1_per_GPa": 5.0, "highest_mode_gruneisen_parameter": 0.69, "least_gruneisen_parameter_of_modes_from_50_cm-1": -8.3, "modes": [{"frequency_cm-1": 64, "symmetry": "A2", "allowed_in": "infrared", "gruneisen_parameter": -8.3, "slope_cm-1_per_GPa": -3.0, "kinetic_energy_and_motion": "Bi 42%, O 41%"}, {"frequency_cm-1": 90, "symmetry": "E", "allowed_in": "Raman and infrared", "gruneisen_parameter": 0.6, "slope_cm-1_per_GPa": 0.3, "kinetic_energy_and_motion": "Bi 57%, O 22%, Cr 17%"}, {"frequency_cm-1": 134, "symmetry": "A2", "allowed_in": "infrared", "gruneisen_parameter": 2.1, "slope_cm-1_per_GPa": 1.6, "kinetic_energy_and_motion": "O 62%, Bi 21%"}, {"frequency_cm-1": 197, "symmetry": "E", "allowed_in": "Raman and infrared", "gruneisen_parameter": 0.12, "slope_cm-1_per_GPa": 0.1, "kinetic_energy_and_motion": "O 57%, Cr 31%; shifts BO₃ groups"}, {"frequency_cm-1": 208, "symmetry": "A1", "allowed_in": "Raman", "gruneisen_parameter": 0.26, "slope_cm-1_per_GPa": 0.3, "kinetic_energy_and_motion": "O 49%, Cr 40%"}, {"frequency_cm-1": 209, "symmetry": "E", "allowed_in": "Raman and infrared", "gruneisen_parameter": -0.06, "slope_cm-1_per_GPa": -0.1, "kinetic_energy_and_motion": "O 70%, Cr 25%; turns BO₃ groups"}, {"frequency_cm-1": 221, "symmetry": "A2", "allowed_in": "infrared", "gruneisen_parameter": 0.28, "slope_cm-1_per_GPa": 0.3, "kinetic_energy_and_motion": "O 77%, Cr 18%"}, {"frequency_cm-1": 236, "symmetry": "E", "allowed_in": "Raman and infrared", "gruneisen_parameter": 1.41, "slope_cm-1_per_GPa": 1.9, "kinetic_energy_and_motion": "O 71%, Cr 19%"}, {"frequency_cm-1": 248, "symmetry": "A2", "allowed_in": "infrared", "gruneisen_parameter": 0.76, "slope_cm-1_per_GPa": 1.0, "kinetic_energy_and_motion": "O 80%"}, {"frequency_cm-1": 260, "symmetry": "A2", "allowed_in": "infrared", "gruneisen_parameter": 0.03, "slope_cm-1_per_GPa": 0.1, "kinetic_energy_and_motion": "O 73%, Cr 23%"}, {"frequency_cm-1": 285, "symmetry": "E", "allowed_in": "Raman and infrared", "gruneisen_parameter": 0.21, "slope_cm-1_per_GPa": 0.3, "kinetic_energy_and_motion": "O 81%"}, {"frequency_cm-1": 309, "symmetry": "A2", "allowed_in": "infrared", "gruneisen_parameter": 0.28, "slope_cm-1_per_GPa": 0.5, "kinetic_energy_and_motion": "O 57%, Cr 33%"}, {"frequency_cm-1": 310, "symmetry": "E", "allowed_in": "Raman and infrared", "gruneisen_parameter": 0.74, "slope_cm-1_per_GPa": 1.3, "kinetic_energy_and_motion": "O 54%, Cr 42%"}, {"frequency_cm-1": 323, "symmetry": "A1", "allowed_in": "Raman", "gruneisen_parameter": 0.53, "slope_cm-1_per_GPa": 0.9, "kinetic_energy_and_motion": "O 69%, Cr 31%"}, {"frequency_cm-1": 334, "symmetry": "E", "allowed_in": "Raman and infrared", "gruneisen_parameter": 0.88, "slope_cm-1_per_GPa": 1.6, "kinetic_energy_and_motion": "O 79%"}, {"frequency_cm-1": 357, "symmetry": "E", "allowed_in": "Raman and infrared", "gruneisen_parameter": 0.89, "slope_cm-1_per_GPa": 1.8, "kinetic_energy_and_motion": "O 92%; turns BO₃ groups"}, {"frequency_cm-1": 403, "symmetry": "A2", "allowed_in": "infrared", "gruneisen_parameter": 2.58, "slope_cm-1_per_GPa": 5.8, "kinetic_energy_and_motion": "O 58%, Cr 25%, B 17%; stretches Cr–O"}, {"frequency_cm-1": 430, "symmetry": "A2", "allowed_in": "infrared", "gruneisen_parameter": 2.17, "slope_cm-1_per_GPa": 5.2, "kinetic_energy_and_motion": "O 49%, Cr 34%, B 16%; stretches Cr–O"}, {"frequency_cm-1": 432, "symmetry": "E", "allowed_in": "Raman and infrared", "gruneisen_parameter": 2.29, "slope_cm-1_per_GPa": 5.5, "kinetic_energy_and_motion": "O 54%, Cr 34%; stretches Cr–O"}, {"frequency_cm-1": 464, "symmetry": "E", "allowed_in": "Raman and infrared", "gruneisen_parameter": 2.02, "slope_cm-1_per_GPa": 5.2, "kinetic_energy_and_motion": "O 56%, Cr 38%; stretches Cr–O"}, {"frequency_cm-1": 471, "symmetry": "E", "allowed_in": "Raman and infrared", "gruneisen_parameter": 2.08, "slope_cm-1_per_GPa": 5.5, "kinetic_energy_and_motion": "O 59%, Cr 36%; stretches Cr–O"}, {"frequency_cm-1": 506, "symmetry": "A1", "allowed_in": "Raman", "gruneisen_parameter": 2.09, "slope_cm-1_per_GPa": 5.9, "kinetic_energy_and_motion": "O 67%, Cr 26%; stretches Cr–O"}, {"frequency_cm-1": 590, "symmetry": "E", "allowed_in": "Raman and infrared", "gruneisen_parameter": 0.52, "slope_cm-1_per_GPa": 1.7, "kinetic_energy_and_motion": "O 86%; bends BO₃ groups"}, {"frequency_cm-1": 632, "symmetry": "A1", "allowed_in": "Raman", "gruneisen_parameter": 0.65, "slope_cm-1_per_GPa": 2.3, "kinetic_energy_and_motion": "O 90%; bends BO₃ groups"}, {"frequency_cm-1": 642, "symmetry": "E", "allowed_in": "Raman and infrared", "gruneisen_parameter": 0.72, "slope_cm-1_per_GPa": 2.6, "kinetic_energy_and_motion": "O 87%; bends BO₃ groups"}, {"frequency_cm-1": 653, "symmetry": "A2", "allowed_in": "infrared", "gruneisen_parameter": 0.76, "slope_cm-1_per_GPa": 2.8, "kinetic_energy_and_motion": "O 86%; bends BO₃ groups"}, {"frequency_cm-1": 675, "symmetry": "A2", "allowed_in": "infrared", "gruneisen_parameter": -0.34, "slope_cm-1_per_GPa": -1.3, "kinetic_energy_and_motion": "B 72%, O 28%; bends BO₃ groups"}, {"frequency_cm-1": 678, "symmetry": "E", "allowed_in": "Raman and infrared", "gruneisen_parameter": 0.66, "slope_cm-1_per_GPa": 2.5, "kinetic_energy_and_motion": "O 82%, B 17%; bends BO₃ groups"}, {"frequency_cm-1": 725, "symmetry": "E", "allowed_in": "Raman and infrared", "gruneisen_parameter": 0.01, "slope_cm-1_per_GPa": 0.0, "kinetic_energy_and_motion": "B 61%, O 38%; bends BO₃ groups"}, {"frequency_cm-1": 746, "symmetry": "A2", "allowed_in": "infrared", "gruneisen_parameter": -0.05, "slope_cm-1_per_GPa": -0.2, "kinetic_energy_and_motion": "B 69%, O 31%; bends BO₃ groups"}, {"frequency_cm-1": 970, "symmetry": "A1", "allowed_in": "Raman", "gruneisen_parameter": 0.84, "slope_cm-1_per_GPa": 4.5, "kinetic_energy_and_motion": "O 100%; stretches B–O symmetrically"}, {"frequency_cm-1": 987, "symmetry": "E", "allowed_in": "Raman and infrared", "gruneisen_parameter": 0.72, "slope_cm-1_per_GPa": 4.0, "kinetic_energy_and_motion": "O 99%; stretches B–O symmetrically"}, {"frequency_cm-1": 1003, "symmetry": "A1", "allowed_in": "Raman", "gruneisen_parameter": 0.74, "slope_cm-1_per_GPa": 4.1, "kinetic_energy_and_motion": "O 99%; stretches B–O symmetrically"}, {"frequency_cm-1": 1205, "symmetry": "E", "allowed_in": "Raman and infrared", "gruneisen_parameter": 0.86, "slope_cm-1_per_GPa": 5.8, "kinetic_energy_and_motion": "B 75%, O 25%; stretches B–O antisymmetrically"}, {"frequency_cm-1": 1227, "symmetry": "E", "allowed_in": "Raman and infrared", "gruneisen_parameter": 0.78, "slope_cm-1_per_GPa": 5.4, "kinetic_energy_and_motion": "B 71%, O 28%; stretches B–O antisymmetrically"}, {"frequency_cm-1": 1234, "symmetry": "A1", "allowed_in": "Raman", "gruneisen_parameter": 0.79, "slope_cm-1_per_GPa": 5.4, "kinetic_energy_and_motion": "B 73%, O 26%; stretches B–O antisymmetrically"}, {"frequency_cm-1": 1291, "symmetry": "A2", "allowed_in": "infrared", "gruneisen_parameter": 0.67, "slope_cm-1_per_GPa": 4.8, "kinetic_energy_and_motion": "B 73%, O 27%; stretches B–O antisymmetrically"}, {"frequency_cm-1": 1313, "symmetry": "E", "allowed_in": "Raman and infrared", "gruneisen_parameter": 0.69, "slope_cm-1_per_GPa": 5.0, "kinetic_energy_and_motion": "B 73%, O 27%; stretches B–O antisymmetrically"}], "bulk_modulus_GPa": 179, "percent_change_of_axes_for_1_percent_of_volume": {"a": 0.2, "c": 0.6}}, "structure": {"cell": {"a": 9.535, "c": 7.522}, "sites": [["Bi", "3a", 0, 0, 0], ["Cr", "9d", 0.5562, 0, 0], ["B", "3b", 0, 0, 0.5], ["B", "9e", 0.4431, 0, 0.5], ["O", "9e", 0.5879, 0, 0.5], ["O", "9e", 0.8552, 0, 0.5], ["O", "18f", 0.03, 0.218, 0.185]], "relaxed_in": "r²SCAN+U (U = 1 eV on Cr)", "starting_structure": "a calculated one from the Alexandria database"}, "ground_state": {"method": "r²SCAN+U", "program": "dft", "energy_above_hull_meV_per_atom": 7, "magnetic_order": "ferromagnetic"}, "notes_on_the_results": {"notes": ["A separate calculation of its harmonic spectrum, by frozen waves, found no imaginary mode at its own wavevectors."]}, "run_times": {"this_property": ["r²SCAN+U relaxation in a fixed cell, 5 runs (20 atoms, 6×6×6 k-mesh, spin-polarised): from 22 s (2 steps) to 48 s (5 steps) on 16 vCPUs (AMD EPYC), summing to 2.9 min.", "r²SCAN+U finite-difference Γ-point phonons with their ground state, 3 runs (20 atoms, 54 k-points, spin-polarised): 3.0 to 4.2 min each on 16 vCPUs (Intel Xeon), summing to 11 min.", "Together these used 3.8 vCPU-hours."]}}